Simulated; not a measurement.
{"formula": "Ti3Fe5As4", "space_group": "Pm", "property": "Bader charges", "method": {"name": "r²SCAN, with Bader's analysis of the density", "program": "our DFT code", "known_error": "In our tests on over 100 crystals, our DFT code's and VASP's mean charges of an element differed by 0.01 e in the median, and by about 0.3 e at most, in perchlorates, where our DFT code's match a calculation with all the electrons."}, "notes": ["Sites are numbered by element in the order of the structure's list, and are given only where an element's atoms differ by 0.05 e or more.", "A Bader charge is not an oxidation state: in a salt it's usually smaller, and in an alloy it also counts how the atoms share the space.", "Our own script averages the atoms' charges, and gives any maximum of the density on a bond between two like atoms of a non-metal or metalloid to those atoms.", "Electrons between the atoms, as in an electride, count as an atom's unless the density has a maximum there.", "The remaining notes are on the crystal's structure and ground state.", "r²SCAN puts the magnetic metals Cr, Fe and Co too low in energy beside many of their compounds, so one that has been made can seem unstable, most of all where that element is among its competing phases.", "In square sheets of Fe in tetrahedra, r²SCAN gives moments that are too large, and often a gap. Real crystals with such sheets are mostly metals, with smaller moments or, as in FeSe and LiFeAs, no magnetic order.", "r²SCAN can give a metal moments that are too large, or that the real one lacks, and can choose the wrong order."], "caution": "The crystal's structure or ground state is in some doubt; see the notes after the results.", "values": {"mean_charges_e": {"Ti": 1.35, "Fe": 0.24, "As": -1.31}, "charges_of_unlike_sites_e": {"Fe1": 0.16, "Fe2": 0.23, "Fe3": 0.12, "Fe4": 0.53, "Fe5": 0.15, "As1": -1.2, "As2": -1.27, "As3": -1.45, "As4": -1.33}, "mean_basin_volumes_Å3": {"Ti": 10.4, "Fe": 12.2, "As": 19.1}}, "structure": {"cell": {"a": 6.298, "b": 3.553, "c": 7.536, "beta": 89.87}, "sites": [["Ti", "1a", 0, 0, 0], ["Ti", "1a", 0.4975, 0, 0.1637], ["Ti", "1b", 0.0931, 0.5, 0.6639], ["Fe", "1a", 0.412, 0, 0.7745], ["Fe", "1a", 0.9105, 0, 0.3932], ["Fe", "1b", 0.1722, 0.5, 0.2802], ["Fe", "1b", 0.6167, 0.5, 0.4885], ["Fe", "1b", 0.6738, 0.5, 0.8847], ["As", "1a", 0.3091, 0, 0.4679], ["As", "1a", 0.7943, 0, 0.6972], ["As", "1b", 0.2958, 0.5, 0.9746], ["As", "1b", 0.7963, 0.5, 0.1899]], "relaxed_in": "r²SCAN", "starting_structure": "a guess, made by putting other elements into another crystal's structure, and relaxing or resizing it with learned potentials"}, "ground_state": {"method": "r²SCAN", "program": "our DFT code", "energy_above_hull_meV_per_atom": 58, "magnetic_order": "antiferromagnetic", "kind_of_order_is_decided_in_this_method": false}, "notes_on_the_results": {"notes": ["The remaining notes are on the crystal's structure and ground state.", "The magnetic order is undecided, since the lowest states are too close to rank with confidence.", "Against the structure on which the magnetic orders were first compared, the lowest one's relaxation shifts atoms by up to 0.10 Å."]}, "run_times": {"this_property": ["Our DFT code, r²SCAN single point with Bader charges (24 atoms, 256 k-points, spin-polarised): 3.2 min on 16 vCPUs (AMD EPYC)."]}}